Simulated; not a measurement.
{"formula": "ZnRh5S8", "space_group": "F-43m", "property": "electric field gradients and quadrupole couplings", "method": {"name": "r²SCAN", "program": "dft", "known_error": "In our tests on 74 crystals, none a known magnet or with a U, 83 quadrupole couplings lay typically 10% from the measured ones, but small ones can be far off, and in four salts with nearly degenerate d orbitals Fe's Mössbauer splittings were mostly 1.6 to 3 times too large."}, "notes": ["The gradients are for atoms at rest. Vzz is the tensor's principal value of largest size. A coupling is the size of eQVzz/h, for the isotope's tabulated quadrupole moment Q (Stone, IAEA, INDC(NDS)-0833, 2021). A site's number counts its element's sites in the structure's order.", "The gradients are those of the magnetic state, whose order, uneven filling of the orbitals or slight distortion can give a site a gradient or an asymmetry that the structure's symmetry forbids. Where it makes a site's atoms differ, the largest is given. An NQR line leaves out the hyperfine field of that order, which would split it.", "The remaining notes are on the crystal's structure and ground state.", "r²SCAN can choose the wrong magnetic order, or give one to a crystal that really has none."], "caution": "The crystal's structure or ground state is in some doubt; see the notes after the results.", "structure": {"cell": {"a": 9.922}, "sites": [["Zn", "4a", 0, 0, 0], ["Rh", "4c", 0.25, 0.25, 0.25], ["Rh", "16e", 0.6245, 0.6245, 0.6245], ["S", "16e", 0.3863, 0.3863, 0.3863], ["S", "16e", 0.8634, 0.8634, 0.8634]], "relaxed_in": "r²SCAN", "starting_structure": "a calculated one from the Alexandria database"}, "values": {"sites": {"Zn": {"Vzz_1e21_V_per_m2": 0.0}, "Rh1": {"Vzz_1e21_V_per_m2": 0.0}, "Rh2": {"Vzz_1e21_V_per_m2": -3.79, "asymmetry": 0.0}, "S1": {"Vzz_1e21_V_per_m2": 2.61, "asymmetry": 0.0, "Vzz_axis": "along ⟨111⟩ (towards a neighbouring Rh)", "isotope": "33S", "quadrupole_coupling_size_MHz": 4.39, "highest_NQR_line_MHz": 2.19}, "S2": {"Vzz_1e21_V_per_m2": 1.12, "asymmetry": 0.0, "Vzz_axis": "along ⟨111⟩ (towards a neighbouring Zn)", "isotope": "33S", "quadrupole_coupling_size_MHz": 1.88, "highest_NQR_line_MHz": 0.941}}}, "ground_state": {"method": "r²SCAN", "program": "dft", "energy_above_hull_meV_per_atom": 62, "magnetic_order": "ferromagnetic"}, "notes_on_the_results": {"notes": ["By Löwdin's projections, S1's p orbital along the axis of Vzz holds 1.44 electrons, and the two across it 1.50 each on average; S2's p orbital along the axis of Vzz holds 1.58 electrons, and the two across it 1.52 each on average. These counts move charge from anions to cations, so they compare only between sites with like neighbours, and to about 0.03 electron. In our tests an imbalance of under 0.2 electron followed the gradient poorly.", "The remaining notes are on the crystal's structure and ground state.", "Calculated moments can open a gap as narrow as this crystal's in one that is really a metal, as r²SCAN's do in TaSe₂, though a real gap may also be wider.", "The ground state leaves out spin–orbit coupling, which is strong on Rh, and can change or remove the moments, and with them the order and any gap."]}, "run_times": {"this_property": ["r²SCAN single point with electric field gradients (14 atoms, 256 k-points, spin-polarised): 32 s on 4 vCPUs (AMD EPYC).", "r²SCAN single point (14 atoms, 256 k-points, spin-polarised): 52 s on 4 vCPUs (AMD EPYC).", "Together these used 5.6 vCPU-minutes."]}}